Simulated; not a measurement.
{"formula": "ZrRh4Pt7", "space_group": "P-1", "property": "relaxed structure and formation energy", "method": {"name": "r²SCAN", "program": "dft", "known_error": "On alloys and other crystals with few anions or none in our tests, it missed measured formation enthalpies by 0.05 eV per atom and volumes by 1.5% on average. Its competing phases and elements may have used any of our builds. Put on one zero, their energies agreed within 0.13 meV per atom in nine of ten, but about one magnetic run in fifty ended in another state."}, "notes": ["A learned potential took the relaxation's first steps, and DFT finished it. No distortion of lower symmetry was looked for, except any that an order of spins or orbitals brings, so the crystal may be unstable against one.", "The values with spin–orbit coupling rest on a further run, with no atom moved. All the others leave it out.", "The hull is built from a list of measured and predicted phases of these elements, in the same method. Most of those were relaxed by a learned potential and then loosely by DFT, which in a few left the potential's cell as it was.", "In our tests the cohesive energies of 22 transition metals missed by 0.4 eV per atom on average, and a compound carries its elements' errors in proportion.", "The states at the Fermi level are averaged over about 0.1 eV.", "A label such as Rh1 counts that element's sites, in the structure's order.", "The formation energy is relative to ω-Zr (lower in r²SCAN than its usual form), fcc Rh and fcc Pt.", "Our list of phases has no other structure of this formula, so none was compared."], "values": {"formation_energy_eV_per_atom": -0.336, "energy_above_hull_meV_per_atom": 66, "cohesive_energy_eV_per_atom": 5.94, "band_gap_eV": 0.0, "states_at_fermi_level_per_eV_per_atom": 1.23, "unenhanced_sommerfeld_coefficient_mJ_per_K2_per_mol_of_atoms": 2.9, "density_g_per_cm3": 17.06, "volume_Å3_per_atom": 15.15, "magnetic_order": "none", "formation_energy_with_spin_orbit_eV_per_atom": -0.329, "band_gap_with_spin_orbit_eV": 0.0, "states_at_fermi_level_with_spin_orbit_per_eV_per_atom": 1.18, "dimensions_of_bonding": 3, "is_polar": false, "nearest_neighbours_Å": {"Rh–Rh": 2.7, "Rh–Pt": 2.72, "Pt–Pt": 2.73, "Zr–Pt": 2.77}, "neighbours": {"Zr": "10 Pt at 2.77 to 2.81 Å and 2 Rh at 2.80 Å [cuboctahedron]", "Rh1": "4 Rh at 2.70 to 2.81 Å, 7 Pt at 2.75 to 2.80 Å and 1 Zr at 2.80 Å [cuboctahedron]", "Rh2": "9 Pt at 2.72 to 2.81 Å and 3 Rh (1 at 2.73, 1 at 2.76 and 1 at 2.81 Å) [cuboctahedron]", "Pt1": "4 Rh (2 at 2.74 and 2 at 2.80 Å), 2 Zr at 2.77 Å and 6 Pt (2 at 2.77, 2 at 2.78 and 2 at 2.80 Å) [cuboctahedron]", "Pt2": "6 Pt at 2.74 to 2.84 Å, 5 Rh at 2.75 to 2.81 Å and 1 Zr at 2.81 Å [cuboctahedron]", "Pt3": "6 Rh at 2.72 to 2.81 Å, 5 Pt at 2.75 to 2.84 Å and 1 Zr at 2.77 Å [cuboctahedron]", "Pt4": "7 Pt at 2.73 to 2.81 Å, 3 Rh (1 at 2.74, 1 at 2.78 and 1 at 2.80 Å) and 2 Zr at 2.79 and 2.80 Å [cuboctahedron]"}, "lowest_mixture_of_other_formulas": [{"formula": "ZrPt8", "space_group": "I4/mmm", "share_of_atoms": 0.48, "formation_energy_eV_per_atom": -0.544, "structure_is_from": "the Materials Project"}, {"formula": "Rh5Pt", "space_group": "Cmmm", "share_of_atoms": 0.4, "formation_energy_eV_per_atom": -0.017, "structure_is_from": "Alexandria"}, {"formula": "ZrPt3", "space_group": "P6_3/mmc", "share_of_atoms": 0.12, "formation_energy_eV_per_atom": -1.119, "structure_is_from": "the Materials Project"}], "energy_above_that_mixture_meV_per_atom": 66}, "structure": {"cell": {"a": 4.832, "b": 5.537, "c": 7.329, "alpha": 112, "beta": 90.31, "gamma": 90.02}, "sites": [["Zr", "1a", 0, 0, 0], ["Rh", "2i", 0.1637, 0.0826, 0.6616], ["Rh", "2i", 0.3266, 0.6693, 0.3306], ["Pt", "1c", 0, 0.5, 0], ["Pt", "2i", 0.1694, 0.5801, 0.6627], ["Pt", "2i", 0.3401, 0.1607, 0.3296], ["Pt", "2i", 0.4987, 0.2534, 0.9992]], "relaxed_in": "r²SCAN", "before_relaxation": {"source": "a calculated one from the Alexandria database", "space_group": "P-1", "cell": {"a": 4.883, "b": 5.581, "c": 7.393, "alpha": 112.14, "beta": 90.27, "gamma": 90.32}, "sites": [["Zr", "1a", 0, 0, 0], ["Rh", "2i", 0.1636, 0.0827, 0.662], ["Rh", "2i", 0.3259, 0.6695, 0.331], ["Pt", "1c", 0, 0.5, 0], ["Pt", "2i", 0.1687, 0.58, 0.6629], ["Pt", "2i", 0.3413, 0.161, 0.3295], ["Pt", "2i", 0.4986, 0.2535, 0.9993]]}}, "notes_on_the_results": {"notes": ["No lower state came from starting with parallel or opposed spins."]}, "run_times": {"relaxation_and_ground_state": ["The learned potential PET-MAD, first guess at the structure, which DFT may not use (12 atoms): 13 s on 4 vCPUs (AMD EPYC).", "r²SCAN single point (12 atoms, 48 k-points, spin-polarised): 37 s on 4 vCPUs (Intel Xeon).", "r²SCAN single point, 19 runs: from 6 s (12 atoms, 192 k-points, light settings) to 94 s (24 atoms, 96 k-points, spin-polarised, light settings) on 16 vCPUs, summing to 12 min.", "r²SCAN relaxation, 2 runs (12 atoms): 26 s (480 k-points, 3 steps) and 32 s (240 k-points, 5 steps) on 16 vCPUs.", "r²SCAN single point with band energies (12 atoms, 240 k-points, bands at 594 k-points): 75 s on 16 vCPUs (Intel Xeon).", "r²SCAN single point with density of states (12 atoms, 96 k-points, 768-point k-mesh for the density of states): 43 s on 16 vCPUs (Intel Xeon).", "r²SCAN+SOC single point with density of states (12 atoms, 96 k-points, 768-point k-mesh for the density of states): 2.1 min on 16 vCPUs (Intel Xeon).", "Together these used 4.7 vCPU-hours."]}}